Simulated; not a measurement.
{"material": "amorphous Ge₁₆Se₇₅Te₉", "nominal_atomic_percent": {"Ge": 16.0, "Se": 75.0, "Te": 9.0}, "how_its_cells_were_made": "A learned potential (a NEP) cooled 6 melts of about 100 atoms (starting temperature 1200 K) at 0.7 K/ps, under 0.3 GPa, and another, PET-MAD, annealed them. VASP, in r²SCAN+rVV10 without spin, then relaxed each glass's atoms and volume at 0 K. The melts were cooled under a load, which was chosen to bring six trial glasses near their measured densities. So fast a quench leaves more disorder than a real glass has, and the composition may really crystallise or unmix.", "cell": "Number 1 of 6. One cell's values scatter about the glass's.", "atoms_in_the_cell": {"Ge": 16, "Se": 75, "Te": 9}, "structure": {"method": "A learned potential's quench, last relaxed in r²SCAN+rVV10 by our DFT code.", "cubic_cell_side_angstrom": 14.637, "positions_angstrom": {"Ge": [[9.11, 9.7, 5.8], [2.84, 5.6, 5.7], [12.9, 5.71, 1.39], [6.35, 0.21, 5.09], [1.1, 8.48, 6.89], [3.0, 13.99, 12.4], [8.11, 9.36, 12.39], [0.06, 13.6, 13.13], [12.34, 2.67, 8.02], [11.65, 12.8, 14.6], [3.72, 2.43, 4.69], [1.46, 14.23, 4.42], [7.51, 9.1, 8.88], [14.56, 6.94, 3.75], [4.1, 12.82, 6.78], [7.53, 14.05, 8.36]], "Se": [[5.25, 13.44, 8.77], [12.22, 5.45, 10.27], [13.84, 4.0, 0.03], [9.59, 7.73, 11.5], [14.02, 7.81, 1.61], [8.92, 12.68, 9.62], [3.79, 10.64, 7.64], [11.84, 6.03, 8.01], [8.33, 14.13, 6.13], [14.13, 11.51, 7.95], [3.87, 1.23, 11.19], [11.45, 3.22, 10.23], [2.96, 0.92, 3.08], [11.2, 10.28, 6.76], [10.7, 2.55, 4.72], [1.91, 3.44, 5.83], [13.67, 0.77, 7.96], [6.47, 5.33, 9.61], [7.76, 1.6, 9.32], [11.15, 13.7, 12.43], [4.75, 12.48, 12.89], [12.97, 0.55, 12.63], [1.82, 1.75, 10.17], [4.38, 4.33, 9.68], [2.27, 6.84, 3.74], [1.47, 12.44, 2.87], [3.48, 8.32, 0.92], [6.95, 1.33, 3.08], [2.06, 8.97, 12.43], [9.82, 8.75, 9.39], [13.5, 0.89, 2.03], [13.76, 8.22, 5.58], [0.82, 5.22, 10.88], [7.92, 9.19, 2.52], [13.8, 11.81, 14.4], [8.65, 7.39, 5.78], [8.05, 14.07, 2.17], [5.84, 8.81, 3.53], [0.2, 10.83, 4.0], [0.38, 9.52, 8.91], [4.3, 8.79, 13.4], [7.62, 0.57, 11.49], [5.13, 12.81, 4.66], [4.22, 10.03, 2.34], [6.54, 4.84, 0.61], [6.05, 14.13, 13.94], [9.54, 4.41, 3.92], [7.13, 8.2, 14.24], [2.72, 8.16, 10.36], [11.69, 12.15, 5.39], [7.41, 2.49, 12.87], [1.17, 3.89, 1.39], [4.86, 4.12, 3.47], [9.89, 11.27, 0.49], [7.45, 5.96, 13.4], [7.25, 10.53, 7.03], [2.01, 13.95, 6.71], [1.29, 12.8, 11.27], [1.75, 0.19, 14.25], [5.14, 1.71, 6.45], [1.97, 6.45, 7.72], [2.62, 5.16, 0.06], [10.18, 2.43, 7.02], [6.3, 12.83, 1.31], [10.69, 6.11, 0.63], [13.28, 4.91, 3.64], [6.48, 10.04, 10.81], [8.92, 10.91, 3.76], [5.21, 5.49, 5.41], [12.55, 11.16, 3.45], [11.43, 14.5, 1.66], [2.91, 9.55, 5.75], [0.71, 3.08, 11.78], [8.68, 11.55, 13.11], [13.49, 4.56, 7.19]], "Te": [[10.89, 4.35, 13.42], [3.28, 5.82, 11.51], [4.58, 3.59, 14.17], [9.52, 2.18, 14.32], [10.86, 6.48, 4.71], [13.73, 0.69, 4.62], [12.66, 12.09, 10.05], [11.22, 14.01, 8.75], [5.85, 7.28, 8.06]]}}, "density": {"method": "The volume that VASP's r²SCAN+rVV10 gave after the learned potential's quench.", "known_error": "It was about 4% under the measured density in 32 chalcogenide glasses and films.", "g_per_cm3": 4.36}, "thermal_conductivity": {"method": "Calculated by the harmonic theory of Allen and Feldman, in r²SCAN+rVV10 without spin, by our plane-wave PAW DFT code. That relaxed the cell's atoms again at its volume, to 0.003 eV/Å, and found its force constants by perturbation theory, at 300 eV and Γ. They were interpolated to 4×4×4 wavevectors, with the long-ranged forces of the Born charges. A mode's diffusivity sums its couplings to the others by the heat flux, and we gave that sum's delta function a Gaussian's standard deviation of 0.35 meV, which is four spacings of the lower half of the modes. The modes have Bose–Einstein statistics, and the structure is frozen at every temperature. Anharmonicity, the long free paths of sound waves, any electrons' heat and a film's interfaces are left out.", "known_error": "It usually reads low, and it failed its check on changes. For about 35 chalcogenide glasses and films at room temperature, it gave a median of about 0.75 of the measured value, and 0.6 to 1.15 for eight in ten. Most bulk selenides read about 0.7, as did Ge₂Sb₂Te₅, the best-measured film, while one laboratory's films and two Te-rich glasses mostly read high. It followed the changes among bulk Ge–Ga–Se glasses, but among like tellurides it did worse than assuming none. Other temperatures are unchecked, and many such glasses soften or crystallise below 600 K.", "at_300_k_w_per_m_k": 0.14, "along_x_y_and_z_at_300_k_w_per_m_k": [0.153, 0.129, 0.139], "by_temperature_w_per_m_k": {"100 K": 0.129, "150 K": 0.135, "200 K": 0.138, "250 K": 0.14, "300 K": 0.14, "400 K": 0.141, "500 K": 0.142, "600 K": 0.142}}, "dielectric_response": {"method": "Perturbation theory in r²SCAN+rVV10 by our DFT code, on one shifted k-point, with the ions' part from the harmonic modes at Γ. One soft mode can dominate that part in a cell.", "known_error": "These weren't checked against measurements, and defect levels in a quenched cell's gap can inflate them. In 99 chalcogenide cells the electronic constant was a median 6% above that of a method in VASP, and the static one 9%. In this cell, the program warned that the k-points may be too few for this response.", "electronic_dielectric_constant": 7.66, "static_dielectric_constant": 10.9, "mean_born_charges_e": {"Ge": 2.5, "Se": -0.61, "Te": 0.63}}, "run_times": ["r²SCAN+rVV10 relaxation, perturbation theory with a field and Allen–Feldman sums in our DFT code (100 atoms): 1,037 s on 16 vCPUs (AMD EPYC)."]}